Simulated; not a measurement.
{"formula": "NaAmPO4", "space_group": "P3m1", "property": "magnetic ground state among collinear orders", "method": {"name": "r²SCAN", "program": "dft", "known_error": "On compounds of Ce, Yb and the actinides in our tests, it told rightly whether a magnet has a net moment or is an antiferromagnet in 29 of 41, and gave moments to 30 of 43 that have no magnetic order."}, "notes": ["The moments are spins alone, and a site's is that within a sphere whose radius is about 0.4 of its atom's shortest bond.", "A label such as Am1 counts that element's sites, in the structure's order.", "The values with spin–orbit coupling rest on a further run, with no atom moved and the spins started along c. All the others leave it out.", "Nearly all the compounds of Am from which the hull is built are copies of like elements' compounds, so a missing competing phase is likelier than usual.", "A partly filled 5f shell has several states in r²SCAN, and a calculation can end in one that is up to 0.1 eV per atom above the lowest, with another gap and another ranking of the magnetic orders. In our tests against measurement, r²SCAN bound trivalent americium too weakly, by about 0.8 eV for each Am atom, and tetravalent by 0.4. So it can make americium divalent where it really isn't.", "The moments on americium are the spins alone, without the orbital moment. In trivalent americium, the usual kind, the orbital moment cancels the spin, so americium may really have no moment.", "r²SCAN puts the filled 5f levels of americium too high and the empty ones too low, so the real gap may be much wider than r²SCAN's, as it was by 1.5 to 2 eV in our tests of three dioxides.", "With spin–orbit coupling a gap in r²SCAN is usually too narrow, so it needn't be nearer the real one than the gap without."], "caution": "Some of these results are doubtful; see the notes after them.", "values": {"magnetic_order": "ferromagnetic", "kind_of_order_is_decided_in_this_method": true, "net_moment_μB_per_formula_unit": 7.0, "magnetisation_T": 0.9, "site_moments_μB": {"Am1": 6.45, "Am2": 6.22}, "with_spin_orbit": {"sizes_of_spin_moments_μB": {"Am": {"from": 6.05, "to": 6.28}}, "net_spin_moment_μB_per_formula_unit": 6.87}, "without_it_on_the_same_k_points": {"sizes_of_spin_moments_μB": {"Am": {"from": 6.22, "to": 6.45}}, "net_spin_moment_μB_per_formula_unit": 7.0}, "list_of_orders": [{"order": "parallel spins", "energy_meV_per_magnetic_atom": 0}, {"order": "spins opposed in all of the Am1–Am2 pairs at 4.06 Å, none at 5.46 Å and none of the Am2–Am2 pairs at 5.49 Å", "energy_meV_per_magnetic_atom": 2.2}, {"order": "spins opposed in none of the Am1–Am2 pairs at 4.06 Å, all at 5.46 Å and none of the Am2–Am2 pairs at 5.49 Å", "energy_meV_per_magnetic_atom": 2.3}]}, "structure": {"cell": {"a": 5.487, "c": 6.984}, "sites": [["Na", "1a", 0, 0, 0], ["Na", "1b", "1/3", "2/3", 0.1726], ["Am", "1a", 0, 0, 0.4849], ["Am", "1c", "2/3", "1/3", 0.8484], ["P", "1b", "1/3", "2/3", 0.7045], ["P", "1c", "2/3", "1/3", 0.2834], ["O", "1b", "1/3", "2/3", 0.4875], ["O", "1c", "2/3", "1/3", 0.5025], ["O", "3d", 0.1813, 0.8187, 0.786], ["O", "3d", 0.8179, 0.1821, 0.2024]], "relaxed_in": "r²SCAN", "starting_structure": "a guess, made by putting other elements into another crystal's structure, with its cell estimated from like compounds, by learned potentials and a fit to DFT's volumes"}, "ground_state": {"method": "r²SCAN", "program": "dft", "energy_above_hull_meV_per_atom": 50}, "notes_on_the_results": {"notes": ["By their coarse meshes of k-points, the list's energies can be several meV off.", "The pairs that O bridges at over 140° are Am–O–Am at 5.46 Å (169°) and 5.49 Å (161°).", "This is the lowest state found from nine collinear starts. The list's distances and energies, per Am, are from rougher runs with fewer k-points, on the structure relaxed from parallel spins. With the full k-points, and relaxed only where that promised a gain, the best other state lies 2.2 meV per Am higher. The list leaves out further states, from +3.0 up."]}}